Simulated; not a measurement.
{"formula": "YSc4Mg2", "space_group": "Cmmm", "property": "optical response and colour of a metal", "method": {"name": "r²SCAN", "program": "dft", "known_error": "In our tests on 21 metals, its reflectance near 633 nm missed the measured one by 4 percentage points in the median, but by 19 to 28 in copper, TiN and AuAl₂, and in an earlier test by 38 in VN."}, "notes": ["The spectrum is that of independent particles, without local fields or spin–orbit coupling. The free electrons' damping isn't calculated, but taken as 0.1 eV. The transitions between bands are smeared by 0.1 eV, and their lifetimes, which would smooth peaks and dips, are left out.", "A reflectance is a flat surface's at normal incidence, and the colour is that of its mirror reflection in daylight. They and ε are means over polarisations. The film is free-standing and has that mean ε, and the sunlight is AM1.5G. The sphere is far smaller than the wavelength, and a value for a range is a mean over photon energy.", "These are the figures of the magnetic order that is given, and can change much with that order. The plasma energy and colour can be far off if the moments are false.", "The lowest plasmon is taken as the first energy at which ε₁ rises through zero with an ε₂ under 2, or under 5 if that zero is sharp. The strongest peak of energy loss can lie far higher. Over 8 eV ε₁ often grazes zero, so the plasmon can be many eV wide, and another zero could have counted. Its energy hasn't been tested against measurement.", "The remaining notes are on the crystal's structure and ground state.", "r²SCAN can give a metal moments that are too large, or that the real one lacks, and can choose the wrong order."], "structure": {"cell": {"a": 4.94, "b": 22.299, "c": 3.268}, "sites": [["Y", "2a", 0, 0, 0], ["Sc", "4i", 0, 0.1507, 0], ["Sc", "4j", 0, 0.4249, 0.5], ["Mg", "4j", 0, 0.2861, 0.5]], "relaxed_in": "r²SCAN", "starting_structure": "a calculated one from the Alexandria database"}, "values": {"unscreened_plasma_energy_of_free_electrons_eV": 2.19, "least_unscreened_plasma_energy_over_polarisations_eV": 1.4, "polarisation_of_plasmon_and_onset": "along c", "lowest_plasmon_eV": 12.27, "interband_onset_eV": null, "reflectance_percent": {"450 nm": 47, "550 nm": 51, "633 nm": 56, "650 nm": 57}, "permittivity_at_633_nm": {"ε1": -5.3, "ε2": 13}, "interband_ε2": {"0.5 eV": 79, "0.75 eV": 59, "1 eV": 34, "1.25 eV": 25, "1.5 eV": 20, "2 eV": 13, "3 eV": 8.8, "5 eV": 5.4}, "plasmonic_quality_−ε1/ε2_at_633_nm": 0.41, "colour_CIELAB": {"L*": 77, "a*": 3, "b*": 6, "C*": 6}, "sunlight_absorbed_by_an_opaque_piece_percent": 41, "daylight_through_a_10_nm_film_percent": 37, "width_of_hyperbolic_range_eV": 0.0, "absorption_of_a_small_sphere_in_water_um2_per_um3": {"400 to 700 nm": 25, "700 to 1350 nm": 6.3}, "mean_interband_ε2_from_800_to_2500_nm": 41}, "ground_state": {"method": "r²SCAN", "program": "dft", "energy_above_hull_meV_per_atom": 102, "magnetic_order": "antiferromagnetic"}, "notes_on_the_results": {"notes": ["The free electrons' plasma energy is 2.19 eV (2.2 along a, 1.4 along b and 2.7 along c). The plasmon is given for light polarised along c, where the crystal conducts best. With the transitions between bands, the lowest plasmon lies at 12.27 eV, where that polarisation's ε₁ rises through zero and ε₂, with the free electrons' part, is 0.25.", "Up to 8 eV, the mean ε₂ of the transitions between bands has a local peak of 7.0 at 4.4 eV. For light polarised along c, the ε₂ of the transitions between bands is already over 1 at 0.3 eV, the lowest energy that is looked at, so no onset is given. A clear window, in which it stays under 1 just above the plasmon, is looked for only where the plasmon lies under 5 eV.", "At 633 nm, depending on the polarisation, it reflects 60% along a, 53% along b and 56% along c, a contrast of 8 points by the unrounded values.", "Between 0.5 and 5 eV, a small sphere of it in water absorbs with its most prominent peak at 3.92 eV, where its cross-section for each volume is 66 μm² per μm³ and ε is −2.7 + 5.7i for the polarisation that absorbs most. By 5 eV that cross-section has risen further, to 94. The sphere's plasmon needs ε₁ near −3.5 and a small ε₂.", "From 4.02 eV to 4.35 eV, ε₁ is negative for one polarisation and positive for another, and that is the widest of several such stretches. But to count as hyperbolic it has to be larger in size than ε₂ in both, and no such range is 0.05 eV wide. Within that stretch it comes nearest at 4.28 eV, where ε is 1.0 + 6.4i along a, −0.14 + 7.4i along b and −1.4 + 6.2i along c."]}, "run_times": {"this_property": ["r²SCAN single point with independent-particle optics (7 atoms, 520 k-points, 260-point k-mesh for the optics, 114 bands, k·p interpolation between the k-points, spin-polarised): 54 s on 16 vCPUs (AMD EPYC)."]}}